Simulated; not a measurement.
{"step": "the O vacancy + H₂ → 2 H on its cations", "site": "a vacancy of O", "place": "0.8 Å into the amorphous HfO₂ from interface 2, amorphous InGaZn₄O₇ over amorphous HfO₂", "stack": "amorphous HfO₂ on amorphous InGaZn₄O₇", "series": ["the reactions of one O vacancy (at O209, a vacancy of O) in a stack of amorphous HfO₂ on amorphous InGaZn₄O₇, by the reagent", "the step the O vacancy + H₂ → 2 H on its cations, at the O vacancy of amorphous HfO₂ in a stack of amorphous HfO₂ on amorphous InGaZn₄O₇, by its depth at interface 2, amorphous InGaZn₄O₇ over amorphous HfO₂"], "model": "The clean cell has 263 atoms and is 11.0 × 11.0 Å in the plane. It repeats 14 Å of amorphous InGaZn₄O₇ and 12 Å of amorphous HfO₂, with no vacuum. The periodic stack has 14 Å of amorphous InGaZn₄O₇ and 12 Å of amorphous HfO₂, with two abrupt interfaces and no hydrogen. Both glasses were melted and quenched together, with walls to keep their cations from mixing, on the learned potential NEP89, and then annealed on the learned potential PET-MAD, while a restraint kept the layers from polarising along the normal. This one was chosen from 10 that r²SCAN relaxed, by their energies, gaps, built-in fields and odd coordinations. r²SCAN aged it by keeping whichever of 560 local disturbances lowered it, and relaxed its atoms and its period at a fixed area. It is one model of many possible local structures.", "method": "Plane-wave PAW DFT in our DFT code, with waves that fade out about a cutoff of 510 eV and end at 561, the one k-point (¼, ¼, ¼) and 0.01 eV of Gaussian smearing. A model of springs sketched routes for this step, with its possible partners and the sides from which they meet. A learned potential followed those, and proposed 2 routes. The meta-GGA r²SCAN took a single point at each one's top, and relaxed the ends of each, with all atoms free in a fixed lattice. It ran a climbing-image nudged elastic band of five inner images on 1 of them. The screened hybrid HSE06 then relaxed that route's ends and band again. The values in the double range-separated hybrid HISS are single points on HSE06's structures. The values in r²SCAN+rVV10 and the GGA RPBE are single points on r²SCAN's structures. The periodic images of each stage's fitted dipole are removed by this study's own model of layered dielectrics. Every functional's start, top and end were solved with a search for lower electronic states. This is one step at one site of one model, and another mechanism can be lower. The energies have no vibrations, tunnelling or temperature.", "known_errors": "Against 10 measured activation energies of H₂'s reaction with dangling bonds and of the H's loss, with zero-point terms, HSE06 was 0.35 eV off on average (16% of their size). That missed our marks, but beat predicting no change between like cases. The others' mean misses were: HISS 0.36 eV (17%), r²SCAN 0.39 eV (18%). At the Si and Ge of a channel, its barriers counted from H₂ in the gas were on average 0.33 eV too low (21%), and its energies to free an H atom 0.48 eV too high (18%). Some of the measured barriers count from H₂ dissolved in the oxide, which could move that first error by 0.1 eV (6%) either way. Those are all in Si, SiGe, SiC or SiO₂, and no other material's, passivant's or step's energy was checked. In 162 cases drawn at random, a wider search from another seed found a top over 0.1 eV lower in r²SCAN for 11, by up to 1.05 eV (65% of its barrier). In 124 cases, VASP's r²SCAN barrier on the same structures differed by 0.01 eV on average (0.9%).", "notes": ["In HSE06 an atom over 5 Å away moves by over 0.4 Å between the ends, so the energies may include a change in the stack itself.", "In HSE06, HISS, r²SCAN, r²SCAN+rVV10 and RPBE the start has two electrons in the stack's own bands, or on atoms further from the site. Its energy then may depend on this thin cell, so no barrier or reaction energy uses it."], "conventions": "The reaction energy is the end's less the start's. Each is this route's own local minimum, with the reactants or the products side by side, and their lowest form can lie well under it. Atoms keep their numbers in the clean stack, but for added ones and the site's own H, which follow those, and z runs across the layers. Each near atom is given in one periodic image, so a bond may cross the cell's edge. An IAO charge is an atom's charge in our DFT code's intrinsic atomic orbitals.", "bonds_in_HSE06": {"broken": ["Ga3–O67", "Hf155–O253", "Hf179–O188", "Hf179–H264", "H264–H265"], "formed": ["In17–H264", "Zn42–O188", "Zn51–O226", "O94–Hf153", "Hf148–H265", "Hf171–O202", "Hf179–H265"]}, "reverse_barrier_eV": {"HSE06": 1.14, "HISS": 1.63, "r²SCAN": 0.91, "r²SCAN+rVV10": 0.87, "RPBE": 0.37}, "paths": {"HSE06": {"distance_along_it_angstrom": [0.0, 0.99, 2.03, 2.66, 3.36, 4.07, 4.79], "uncorrected_energy_eV": [0.0, 0.22, 1.0, 0.84, 0.17, -0.04, -0.14], "lengths_angstrom": {"Ga3–O67": [2.06, 2.55, 2.8, 2.86, 2.86, 2.87, 2.84], "In17–H264": [2.55, 2.53, 2.28, 1.84, 1.76, 1.79, 1.82], "Zn42–O188": [2.94, 2.81, 2.69, 2.47, 2.26, 2.04, 2.02], "Zn51–O226": [2.59, 2.3, 2.16, 2.12, 2.1, 2.1, 2.12], "O94–Hf153": [3.09, 2.78, 2.49, 2.48, 2.5, 2.52, 2.59], "Hf148–H265": [2.67, 2.69, 2.7, 2.53, 2.08, 2.04, 2.07], "Hf155–O253": [2.62, 2.59, 2.62, 2.67, 2.69, 2.85, 3.04], "Hf171–O202": [3.01, 2.67, 2.17, 2.16, 2.19, 2.2, 2.24], "Hf173–H264": [2.18, 2.18, 2.28, 2.28, 2.14, 2.04, 2.03], "Hf179–O188": [2.23, 2.24, 2.27, 2.31, 2.41, 3.02, 3.41], "Hf179–H264": [2.4, 2.42, 2.63, 2.84, 3.09, 3.16, 3.03], "Hf179–H265": [2.79, 2.72, 2.43, 2.25, 2.27, 2.31, 2.21], "H264–H265": [0.77, 0.77, 0.78, 1.17, 1.75, 1.94, 2.01]}}, "r²SCAN": {"distance_along_it_angstrom": [0.0, 0.67, 1.3, 1.98, 2.74, 3.52, 4.36], "uncorrected_energy_eV": [0.0, 0.1, 0.47, 1.22, 0.59, 0.45, 0.31], "lengths_angstrom": {"Ga3–O67": [2.07, 2.07, 2.1, 2.2, 2.22, 2.41, 2.73], "In17–H264": [2.55, 2.49, 2.37, 1.99, 1.78, 1.8, 1.83], "Zn42–O188": [2.99, 2.93, 2.85, 2.72, 2.48, 2.07, 2.02], "Zn51–O226": [2.67, 2.36, 2.29, 2.19, 2.15, 2.14, 2.14], "O94–Hf153": [3.08, 2.85, 2.64, 2.52, 2.54, 2.57, 2.63], "Hf148–H265": [2.68, 2.64, 2.62, 2.51, 1.99, 2.01, 2.06], "Hf155–O253": [2.62, 2.6, 2.63, 2.67, 2.67, 2.82, 3.04], "Hf171–O202": [2.99, 2.77, 2.48, 2.21, 2.22, 2.24, 2.27], "Hf173–H264": [2.18, 2.18, 2.21, 2.24, 2.09, 2.07, 2.03], "Hf179–O188": [2.22, 2.23, 2.24, 2.25, 2.32, 2.96, 3.42], "Hf179–H264": [2.39, 2.48, 2.75, 2.81, 3.11, 3.13, 3.02], "Hf179–H265": [2.8, 2.68, 2.46, 2.37, 2.38, 2.35, 2.21], "H264–H265": [0.77, 0.76, 0.75, 0.97, 1.72, 1.87, 2.01]}}}, "hydrogen's_vibrations_in_r²SCAN": {"moving_atoms_with_all_others_held": ["H264", "H265"], "harmonic_modes_per_cm": {"start": [524, 592, 839, 872, 1116, 3841], "top": [604, 685, 969, 1019, 1123, 1451], "end": [742, 855, 1083, 1130, 1338, 1610]}, "note": "The top's unstable mode needs atoms that are held here, so it isn't among these, and the top's zero-point term keeps a mode too many.", "zero_point_energy_to_add_eV": {"barrier": {"H": -0.12, "D": -0.085}, "reverse_barrier": {"H": -0.056, "D": -0.04}, "reaction_energy": {"H": -0.064, "D": -0.045}}}, "rates": {"about": "Estimates as (kT/h) exp(−barrier/kT), with any zero-point term above, and with no entropy or tunnelling. They are for atoms that already lie as at that end, so the supply of a reactant isn't in them. A barrier under 0.15 eV has none, nor has a path with no top between its ends, or an end that is held or that lies over a dip. The isotope ratio is from the harmonic partition functions of the modes above. An error of 0.1 eV is a factor of 18 at 125 °C, and of 6 at 400 °C.", "reverse at 125 °C": {"log10_per_second": {"HSE06": -0.8, "HISS": -7.0, "r²SCAN": 2.1, "r²SCAN+rVV10": 2.6, "RPBE": 8.9}, "spread_in_decades": 15.9, "rate_over_that_with_D_for_every_moving_H": 1.5}, "reverse at 400 °C": {"log10_per_second": {"HSE06": 5.0, "HISS": 1.4, "r²SCAN": 6.8, "r²SCAN+rVV10": 7.1, "RPBE": 10.8}, "spread_in_decades": 9.4, "rate_over_that_with_D_for_every_moving_H": 1.2}}, "electrons_in_HSE06": {"gap of amorphous InGaZn₄O₇, eV": 2.47, "start": {"iao_charges": {"H264": -0.03, "H265": 0.08, "Hf179": 1.52, "Hf148": 1.5, "Hf173": 1.46}}, "top": {"iao_charges": {"H264": 0.04, "H265": 0.0, "Hf179": 1.5, "Hf148": 1.5, "Hf173": 1.44}, "localised orbitals over the valence edge of amorphous InGaZn₄O₇": [{"eV": 2.83, "spin": "both", "filling": 1.0, "largest_shares": {"In17": 0.25, "O189": 0.08, "H264": 0.07, "O105": 0.06}}]}, "end": {"iao_charges": {"H264": -0.27, "H265": -0.31, "Hf179": 1.49, "Hf148": 1.46, "Hf173": 1.4}, "localised orbitals over the valence edge of amorphous InGaZn₄O₇": [{"eV": 0.65, "spin": "both", "filling": 1.0, "largest_shares": {"H264": 0.2, "O231": 0.14, "H265": 0.12, "O189": 0.06}}]}}, "ends_in_HSE06": {"start": [{"atom": "H264", "bonds_angstrom": {"H265": 0.771, "Hf173": 2.175, "Hf179": 2.397}, "bond_angles_degrees": [89.2, 106.5, 113.1]}, {"atom": "H265", "bonds_angstrom": {"H264": 0.771}}, {"atom": "Hf179", "bonds_angstrom": {"O229": 2.062, "O253": 2.106, "O242": 2.122, "O237": 2.175, "O108": 2.184, "O188": 2.226, "H264": 2.397, "O198": 2.454}}, {"atom": "Hf148", "bonds_angstrom": {"O263": 2.049, "O214": 2.076, "O188": 2.081, "O207": 2.102, "O197": 2.103, "O226": 2.119}}, {"atom": "Hf173", "bonds_angstrom": {"O231": 1.972, "O248": 1.982, "O207": 2.059, "O202": 2.089, "O229": 2.139, "H264": 2.175}}], "end": [{"atom": "H264", "bonds_angstrom": {"In17": 1.82, "Hf173": 2.026}, "bond_angles_degrees": [121.0]}, {"atom": "H265", "bonds_angstrom": {"Hf148": 2.07, "Hf173": 2.113, "Hf179": 2.209}, "bond_angles_degrees": [105.2, 105.3, 143.4]}, {"atom": "Hf179", "bonds_angstrom": {"O229": 2.037, "O253": 2.044, "O242": 2.105, "O108": 2.111, "O237": 2.145, "H265": 2.209, "O198": 2.466}}, {"atom": "Hf148", "bonds_angstrom": {"O188": 2.039, "H265": 2.07, "O263": 2.074, "O214": 2.079, "O207": 2.158, "O226": 2.191, "O197": 2.206}}, {"atom": "Hf173", "bonds_angstrom": {"O231": 1.989, "H264": 2.026, "O207": 2.078, "O248": 2.097, "H265": 2.113, "O229": 2.168, "O202": 2.198}}]}, "near_atoms_in_HSE06_angstrom": {"start": {"H265": [0.21, 0.15, 0.35], "H264": [-0.47, 0.38, 0.07], "Hf173": [0.58, 1.53, -1.44], "O226": [1.51, -0.47, 1.42], "O188": [0.37, -2.17, -0.6], "Hf179": [-1.64, -1.36, -1.09], "O229": [-0.76, 0.08, -2.27], "Zn38": [-0.21, -0.5, 2.42], "O198": [-1.61, -1.57, 1.36], "O231": [1.51, 2.25, 0.14], "Hf148": [2.28, -1.39, -0.33], "O242": [-2.64, 0.32, -0.27], "O207": [2.13, 0.19, -1.7], "In17": [-2.07, 2.05, 1.16], "O202": [-1.18, 2.4, -0.73], "Zn30": [2.35, 1.3, 1.67], "O189": [-0.92, 1.28, 2.73], "Zn42": [-0.83, -3.21, 1.88], "Zn45": [-3.47, -0.7, 1.24], "O253": [-1.73, -3.46, -0.97], "O263": [4.02, -0.34, -0.05], "Zn51": [1.99, -2.48, 2.98], "O248": [1.15, 2.96, -2.69], "O197": [3.01, -2.66, 1.18], "O237": [-2.04, -1.91, -3.16], "O214": [2.8, -2.62, -1.92], "O108": [-3.76, -1.82, -1.4], "O94": [-1.65, 2.37, -3.28], "Hf171": [-0.6, 3.99, -3.21], "In18": [4.44, -1.15, 1.89], "Hf155": [-2.35, 5.18, -0.01], "Ga3": [0.03, -4.62, 4.98], "Hf153": [-4.36, 2.09, -4.76], "O67": [-1.06, -5.49, 6.49]}, "top, those over 0.1 Å from the start": {"H265": [0.0, 0.0, 0.0], "H264": [-0.51, 0.55, 0.23], "O226": [1.55, -0.54, 1.54], "Hf179": [-1.63, -1.35, -1.19], "O229": [-0.7, 0.08, -2.38], "O242": [-2.66, 0.26, -0.48], "O207": [2.16, 0.14, -1.77], "In17": [-1.82, 2.11, 1.27], "O202": [-1.08, 2.6, -1.33], "O189": [-0.87, 1.26, 3.09], "Zn42": [-0.8, -3.15, 1.67], "Zn45": [-3.42, -0.6, 1.19], "Zn51": [1.95, -2.26, 2.8], "O248": [1.14, 2.9, -2.8], "O197": [3.1, -2.64, 1.13], "O94": [-2.0, 2.28, -3.6], "Hf171": [-0.78, 3.78, -3.13], "Ga3": [0.21, -4.35, 4.7], "Hf153": [-4.18, 2.09, -4.79], "O67": [-1.25, -5.56, 6.76]}, "end, those over 0.1 Å from the start": {"H265": [0.29, -0.65, -0.59], "H264": [-0.39, 0.91, 0.49], "Hf173": [0.55, 1.34, -1.26], "O226": [1.66, -0.53, 1.61], "O188": [0.89, -2.85, 0.19], "Hf179": [-1.76, -1.21, -1.19], "O229": [-0.93, 0.21, -2.38], "Zn38": [-0.17, -0.41, 2.3], "O198": [-1.57, -1.47, 1.26], "O231": [1.59, 2.22, 0.19], "O242": [-2.72, 0.45, -0.32], "O207": [2.17, 0.18, -1.82], "In17": [-1.79, 1.92, 1.07], "O202": [-1.21, 2.66, -1.17], "O189": [-0.87, 1.29, 2.92], "Zn42": [-0.64, -3.14, 1.48], "O253": [-1.45, -3.22, -1.01], "O263": [3.94, -0.28, -0.05], "Zn51": [2.01, -2.31, 2.71], "O248": [1.06, 2.82, -2.65], "O197": [3.27, -2.6, 1.17], "O94": [-2.0, 2.31, -3.59], "Hf171": [-0.77, 3.75, -3.08], "In18": [4.52, -1.07, 1.84], "Hf155": [-2.38, 5.07, 0.0], "Ga3": [0.23, -4.38, 4.67], "O67": [-1.25, -5.59, 6.76]}}, "run_times": ["r²SCAN relaxation in our DFT code (263 atoms): 108 s on 16 vCPUs (AMD EPYC).", "r²SCAN single point with a search for lower states in our DFT code, 5 runs (262 to 264 atoms): 173 to 503 s each on 32 vCPUs (AMD EPYC, Intel Xeon).", "sketches of the reaction's routes from a model of springs: 5 s on 2 vCPUs (AMD EPYC).", "searches for saddles and their ends with a learned potential, and not DFT (264 atoms): 74 s on one shared H100.", "r²SCAN single point in our DFT code, 2 runs (264 atoms): 97 to 139 s each on 16 vCPUs (AMD EPYC, Intel Xeon).", "r²SCAN relaxation of a reaction's end in our DFT code, 5 runs (262 to 264 atoms): 205 to 421 s each on 16 vCPUs (AMD EPYC, Intel Xeon).", "r²SCAN elastic band in our DFT code (264 atoms): 1,194 s on 32 vCPUs (AMD EPYC).", "HSE06 relaxation in our DFT code (263 atoms): 42 s on one H200.", "HSE06 single point with a search for lower states in our DFT code (263 atoms): 1,211 s on 32 vCPUs (AMD EPYC).", "HSE06 relaxation of a reaction's end in our DFT code, 3 runs (262 to 264 atoms): 21 to 30 s each on one H200.", "HSE06 elastic band in our DFT code (264 atoms): 252 s on one H200.", "HSE06 single point with a search for lower states in our DFT code, 4 runs (262 to 264 atoms): 60 to 93 s each on one H200.", "HISS single point with a search for lower states in our DFT code, 4 runs (262 to 264 atoms): 78 to 104 s each on one H200.", "HISS single point with a search for lower states in our DFT code (263 atoms): 1,617 s on 32 vCPUs (AMD EPYC).", "RPBE single point with a search for lower states in our DFT code, 5 runs (262 to 264 atoms): 86 to 219 s each on 32 vCPUs (AMD EPYC).", "r²SCAN+rVV10 single point with a search for lower states in our DFT code, 5 runs (262 to 264 atoms): 111 to 371 s each on 32 vCPUs (AMD EPYC, Intel Xeon).", "r²SCAN displacements of hydrogen in our DFT code, 3 runs (264 atoms): 429 to 570 s each on 16 vCPUs (AMD EPYC)."]}